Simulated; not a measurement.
{"formula": "YCo2Sb2", "space_group": "P4/nmm", "property": "plasma frequency and Fermi velocity", "method": {"name": "r²SCAN", "program": "The DFT code and BoltzTraP2 26.3.1", "known_error": "In our tests on 28 metals, its plasma frequencies missed the measured ones by 13% in the median and were mostly too high, most of all in the magnets Fe and FeSn, at 1.7 and 2.6 times the measured."}, "notes": ["BoltzTraP2 interpolated the bands from 680 irreducible k-points. The sums over the Fermi surface are at 300 K, without spin–orbit coupling. The plasma frequency is Drude's, unscreened. All electrons are taken to have one mean free path λ, which isn't calculated. Correlations that make electrons heavier are left out.", "These are the figures of the magnetic order that is given, and can change much with that order.", "The remaining notes are on the crystal's structure and ground state.", "r²SCAN puts the magnetic metals Cr, Fe and Co too low in energy beside many of their compounds, so one that has been made can seem unstable, most of all where that element is among its competing phases.", "r²SCAN can give a metal moments that are too large, or that the real one lacks, and can choose the wrong order."], "caution": "The crystal's structure or ground state is in some doubt; see the notes after the results.", "structure": {"origin_choice": 2, "cell": {"a": 4.36, "c": 9.865}, "sites": [["Y", "2c", 0.25, 0.25, 0.2393], ["Co", "2a", 0.75, 0.25, 0], ["Co", "2c", 0.25, 0.25, 0.62], ["Sb", "2b", 0.75, 0.25, 0.5], ["Sb", "2c", 0.25, 0.25, 0.8686]], "relaxed_in": "r²SCAN", "starting_structure": "a guess, made by putting other elements into a structure that a learned potential had relaxed, and scaling its cell"}, "values": {"plasma_frequency_eV": 4.01, "rms_fermi_velocity_1e5_m_per_s": 4.7, "resistivity_times_mean_free_path_1e-16_ohm_m2": 15.1, "lowest_plasma_frequency_eV": 3.19, "highest_plasma_frequency_eV": 4.36, "resistivity_times_mean_free_path_along_best_axis_1e-16_ohm_m2": 12.9, "resistivity_times_mean_free_path_along_worst_axis_1e-16_ohm_m2": 22.9, "spin_polarisation_of_current_percent": 27}, "ground_state": {"method": "r²SCAN", "program": "dft", "energy_above_hull_meV_per_atom": 207, "magnetic_order": "ferromagnetic", "kind_of_order_is_decided_in_this_method": false}, "notes_on_the_results": {"notes": ["The plasma frequency is 4.36 eV in the ab plane and 3.19 along c, with a root mean square of 4.01.", "The resistivity times λ is 12.9 × 10⁻¹⁶ Ω m² in the ab plane and 22.9 along c, with a harmonic mean of 15.1.", "The mean plasma frequency is 3.19 eV for the majority spin and 2.43 eV for the minority spin, which add in squares. In these sums the two spins have 0.23 and 0.30 states per eV and atom, with root-mean-square velocities of 5.69 and 3.77 × 10⁵ m/s. With one relaxation time, the current's spin polarisation is 27%, in favour of the majority spin.", "The remaining notes are on the crystal's structure and ground state.", "The magnetic order is undecided, since the lowest states are too close to rank with confidence."]}, "run_times": {"this_property": ["r²SCAN single point with band energies, 7 runs (10 atoms, 512 k-points, spin-polarised): from 11 s (bands at 126 k-points) to 54 s (bands at 320 k-points) on 16 vCPUs, summing to 3.7 min.", "BoltzTraP2, band interpolation and Boltzmann transport, 4 runs (10 atoms, 13 bands): from 5 s (50 irreducible k-points) to 8 s (680 irreducible k-points) on 4 vCPUs (Intel Xeon), summing to 25 s.", "Together these used 61 vCPU-minutes."]}}